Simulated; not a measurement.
{"material": "amorphous Ta₂Zr₂O₉ on Si", "family": "amorphous insulators on silicon, germanium and other cubic channels", "design": {"channel": "Si", "host": "Zr", "guest": "Ta", "share": 0.5, "nitrogen": 0}, "what": "one periodic stack of amorphous Ta₂Zr₂O₉ and Si(001), with two interfaces", "formula": "Ta16Zr16O88Si88", "method": "A stack is periodic, with two abrupt interfaces on Si(001), and has no native oxide, interlayer, hydrogen or fixed charge. The insulator has just enough extra anions to take the electrons of the faces' cut bonds. The insulator was melted and quenched between the faces by the learned potential PET-MAD, with every mass set to 25 u, under restraints that keep the channel whole, its back bonds free of anions, the anions apart and the film unpolarised. Then r²SCAN relaxed it for up to about eight steps at one k-point, with the channel's inner planes held, and lined up the two sides by the potentials at their atoms. The insulator's edges are medians over 6 cells of the glass alone, which PET-MAD quenched and r²SCAN relaxed. They are from PBE0 with 1/ε∞ of exact exchange, in one snapshot of PET-MAD's zero-point and 300 K vibrations. The channel's edges are HSE06's at r²SCAN's lattice, with the valence edge raised as spin–orbit coupling raises r²SCAN's. The code is our DFT code, but for the channel's lattice and spin–orbit shift and the glass's ε∞, which are VASP's.", "check_against_measurements": {"summary": "This method failed its check, against internal photoemission from one group on 12 channels and photoemission from seven groups on silicon. Between channels, a change in the insulator's conduction edge over the channel's valence edge was 0.68 eV off (root mean square), where 0.5 was allowed and predicting no change gives 0.70. A change of insulator was 0.69 eV off for electrons, against 0.64, and 0.87 for holes, against 0.92. Without silica, both were about twice as far off as predicting no change. Against internal photoemission, the conduction edges of insulators other than silica lay 0.5 eV too low on silicon, on average, and 0.5 eV too high on germanium. Barriers for holes were 0.7 eV too high on average, and Al₂O₃'s and HfO₂'s on silicon 0.9 to 2.3 eV too high. Nine of the alloy channels weren't compared, SiGe among them. The channel's gap, which the barrier for electrons subtracts, is unchecked, as are the density, the permittivity and the bonds.", "properties": {}}, "caveats": ["The potential feels no long-range field, and it sets where the ions near the interface end up, and so the interface's dipole. Melting eight pairs again in r²SCAN moved their mean barriers by up to 0.7 eV, and the standard errors leave that out.", "A stack has a gap if r²SCAN gives it over 0.3 eV at its one k-point. The others are averaged in, and the mean is unsound if they are the majority.", "By our own rule, a cell is partly crystallised if its cations' strongest Bragg peak is over half a perfect crystal's. Glassy ones have 0.15 to 0.4 of it, and some lie between.", "The hybrid's gaps of these glasses can miss those of real films by about 2 eV either way. Silica's is 9.9 eV against a measured 8.9 (Afanas'ev and Stesmans, 2000)."], "against_photoemission": "This very pair wasn't compared. In the check's Ta₂O₅ on Si, the barrier for holes is 0.53 eV above one group's measured value. In the check's ZrO₂ on Si, the insulator's conduction edge over the channel's valence edge is 0.57 eV below the median of 3 series of measurements (whose values span 1.0 eV), and the barrier for holes is 0.30 eV above the median of 3 series of measurements (whose values span 0.6 eV). This design may miss by another amount.", "this_stack": {"electron_barrier_ev": 0.835, "hole_barrier_ev": 3.601, "r2scan_gap_at_one_k_point_ev": 1.077}, "mean_of_all_stacks": {"electron_barrier_ev": 0.8, "hole_barrier_ev": 3.636, "percent_with_a_gap": 100.0}, "partly_crystallised": false, "strongest_bragg_peak_of_the_cations": 0.208, "mean_atom_of_the_channel_faces": {"bonds_to_insulator_anions": 2.0, "bonds_to_insulator_cations": 0.0, "bonds_along_the_face": 0.0, "share_with_under_four_bonds": 0.0}, "largest_force_left_ev_angstrom": 0.067, "quench_ps": 13.8, "structure_from_learned_potential": {"lattice_angstrom": [[10.88, 0.0, 0.0], [0.0, 10.88, 0.0], [0.0, 0.0, 30.103]], "sites_fractional": [["Si", 0.9834, 0.958, 0.4526], ["Si", 0.2584, 0.2829, 0.4555], ["Si", 0.9674, 0.4907, 0.4519], ["Si", 0.2749, 0.7692, 0.4507], ["Si", 0.4703, 0.987, 0.4516], ["Si", 0.766, 0.2754, 0.4564], ["Si", 0.4859, 0.4712, 0.4594], ["Si", 0.7528, 0.7757, 0.4475], ["Si", 0.1206, 0.387, 0.4086], ["Si", 0.3623, 0.1323, 0.4095], ["Si", 0.1256, 0.8651, 0.4052], ["Si", 0.3864, 0.6218, 0.4109], ["Si", 0.6224, 0.3715, 0.4085], ["Si", 0.8777, 0.1231, 0.4135], ["Si", 0.6167, 0.8875, 0.4046], ["Si", 0.8628, 0.6279, 0.4054], ["Si", 0.0005, 0.2494, 0.3646], ["Si", 0.2464, 0.0014, 0.3623], ["Si", 0.9971, 0.7448, 0.3607], ["Si", 0.253, 0.5049, 0.3634], ["Si", 0.4971, 0.2473, 0.3629], ["Si", 0.753, 0.0073, 0.3627], ["Si", 0.5011, 0.7487, 0.362], ["Si", 0.743, 0.4976, 0.3614], ["Si", 0.125, 0.125, 0.3162], ["Si", 0.375, 0.375, 0.3162], ["Si", 0.125, 0.625, 0.3162], ["Si", 0.375, 0.875, 0.3162], ["Si", 0.625, 0.125, 0.3162], ["Si", 0.875, 0.375, 0.3162], ["Si", 0.625, 0.625, 0.3162], ["Si", 0.875, 0.875, 0.3162], ["Si", 0.0, 0.0, 0.2711], ["Si", 0.25, 0.25, 0.2711], ["Si", 0.0, 0.5, 0.2711], ["Si", 0.25, 0.75, 0.2711], ["Si", 0.5, 0.0, 0.2711], ["Si", 0.75, 0.25, 0.2711], ["Si", 0.5, 0.5, 0.2711], ["Si", 0.75, 0.75, 0.2711], ["Si", 0.125, 0.375, 0.2259], ["Si", 0.375, 0.125, 0.2259], ["Si", 0.125, 0.875, 0.2259], ["Si", 0.375, 0.625, 0.2259], ["Si", 0.625, 0.375, 0.2259], ["Si", 0.875, 0.125, 0.2259], ["Si", 0.625, 0.875, 0.2259], ["Si", 0.875, 0.625, 0.2259], ["Si", 0.0, 0.25, 0.1807], ["Si", 0.25, 0.0, 0.1807], ["Si", 0.0, 0.75, 0.1807], ["Si", 0.25, 0.5, 0.1807], ["Si", 0.5, 0.25, 0.1807], ["Si", 0.75, 0.0, 0.1807], ["Si", 0.5, 0.75, 0.1807], ["Si", 0.75, 0.5, 0.1807], ["Si", 0.125, 0.125, 0.1355], ["Si", 0.375, 0.375, 0.1355], ["Si", 0.125, 0.625, 0.1355], ["Si", 0.375, 0.875, 0.1355], ["Si", 0.625, 0.125, 0.1355], ["Si", 0.875, 0.375, 0.1355], ["Si", 0.625, 0.625, 0.1355], ["Si", 0.875, 0.875, 0.1355], ["Si", 0.003, 0.0, 0.0895], ["Si", 0.2506, 0.2451, 0.0894], ["Si", 0.0039, 0.4996, 0.0908], ["Si", 0.2504, 0.7464, 0.0919], ["Si", 0.5039, 0.9989, 0.0891], ["Si", 0.7545, 0.2457, 0.0877], ["Si", 0.5092, 0.4942, 0.0916], ["Si", 0.7514, 0.7473, 0.0895], ["Si", 0.1272, 0.3752, 0.0452], ["Si", 0.3727, 0.1168, 0.043], ["Si", 0.1241, 0.8657, 0.0464], ["Si", 0.3853, 0.6245, 0.0508], ["Si", 0.6319, 0.3759, 0.0426], ["Si", 0.8878, 0.1254, 0.0407], ["Si", 0.6308, 0.8738, 0.0433], ["Si", 0.8838, 0.6247, 0.0452], ["Si", 0.99, 0.2803, 0.9946], ["Si", 0.2653, 0.9624, 0.0008], ["Si", 0.9894, 0.7616, 0.9965], ["Si", 0.2823, 0.4822, 0.0079], ["Si", 0.4771, 0.2698, 0.0027], ["Si", 0.7849, 0.9725, 0.9996], ["Si", 0.4822, 0.761, 0.0023], ["Si", 0.7815, 0.4874, 0.9992], ["Ta", 0.4688, 0.182, 0.7286], ["Zr", 0.2999, 0.1592, 0.8206], ["O", 0.1146, 0.3286, 0.7147], ["O", 0.5257, 0.0472, 0.4964], ["O", 0.5564, 0.4996, 0.5069], ["O", 0.5075, 0.5015, 0.8172], ["O", 0.2407, 0.5529, 0.9618], ["O", 0.247, 0.8896, 0.5748], ["O", 0.9773, 0.7504, 0.801], ["O", 0.0279, 0.3859, 0.5674], ["O", 0.2126, 0.1248, 0.7662], ["Zr", 0.1455, 0.9676, 0.8919], ["O", 0.9832, 0.9691, 0.8648], ["Zr", 0.5975, 0.9509, 0.78], ["O", 0.5282, 0.5844, 0.7248], ["O", 0.7517, 0.5643, 0.9551], ["Zr", 0.6391, 0.6288, 0.9081], ["O", 0.0397, 0.96, 0.5024], ["O", 0.6783, 0.7274, 0.4903], ["O", 0.9995, 0.988, 0.7693], ["O", 0.7315, 0.608, 0.8429], ["O", 0.4488, 0.7715, 0.6782], ["Ta", 0.1479, 0.6458, 0.6425], ["O", 0.6088, 0.4368, 0.901], ["O", 0.3413, 0.9944, 0.6516], ["Zr", 0.8968, 0.0793, 0.8155], ["O", 0.3638, 0.2642, 0.6888], ["Ta", 0.1672, 0.6152, 0.9122], ["O", 0.5978, 0.7616, 0.612], ["O", 0.6619, 0.1625, 0.8751], ["O", 0.0866, 0.0343, 0.678], ["O", 0.861, 0.8698, 0.4671], ["Zr", 0.0646, 0.1538, 0.7289], ["O", 0.1147, 0.6603, 0.5765], ["O", 0.5257, 0.0207, 0.7115], ["Zr", 0.5287, 0.9267, 0.647], ["O", 0.4872, 0.7025, 0.8714], ["O", 0.9984, 0.5601, 0.4979], ["Ta", 0.0761, 0.3014, 0.8829], ["O", 0.2853, 0.5513, 0.8695], ["O", 0.7331, 0.7971, 0.8961], ["O", 0.5331, 0.6899, 0.9593], ["O", 0.6907, 0.7803, 0.7819], ["O", 0.4678, 0.1084, 0.7882], ["O", 0.3711, 0.3164, 0.7723], ["O", 0.1655, 0.1376, 0.5966], ["Ta", 0.7796, 0.265, 0.7412], ["O", 0.9632, 0.9575, 0.609], ["O", 0.4903, 0.9293, 0.9219], ["O", 0.2577, 0.5643, 0.6856], ["O", 0.0529, 0.2628, 0.9454], ["O", 0.8177, 0.5966, 0.7477], ["O", 0.9858, 0.5618, 0.6353], ["Ta", 0.0338, 0.8073, 0.7466], ["O", 0.7202, 0.3865, 0.7785], ["O", 0.73, 0.0271, 0.9539], ["O", 0.5564, 0.5041, 0.5998], ["O", 0.7377, 0.0038, 0.5444], ["O", 0.7612, 0.5125, 0.5551], ["O", 0.3658, 0.853, 0.9912], ["Zr", 0.6624, 0.9747, 0.896], ["O", 0.2253, 0.7097, 0.4971], ["O", 0.7346, 0.6027, 0.6627], ["O", 0.7151, 0.9646, 0.6541], ["Zr", 0.655, 0.5654, 0.7796], ["O", 0.1765, 0.1515, 0.8783], ["O", 0.4934, 0.2692, 0.5462], ["O", 0.8877, 0.8683, 0.9849], ["O", 0.8757, 0.3762, 0.4648], ["O", 0.2348, 0.7849, 0.8939], ["O", 0.8561, 0.3864, 0.7005], ["O", 0.8777, 0.1416, 0.694], ["O", 0.182, 0.2369, 0.4996], ["O", 0.1938, 0.9967, 0.955], ["O", 0.0294, 0.6546, 0.7095], ["O", 0.9446, 0.1415, 0.5446], ["Ta", 0.8777, 0.5545, 0.692], ["O", 0.4534, 0.7181, 0.5424], ["Ta", 0.8799, 0.989, 0.6639], ["O", 0.6981, 0.254, 0.5038], ["O", 0.2933, 0.975, 0.8479], ["Ta", 0.555, 0.2809, 0.8959], ["Ta", 0.4102, 0.8504, 0.8762], ["O", 0.3694, 0.881, 0.465], ["Zr", 0.2709, 0.4028, 0.7196], ["O", 0.1934, 0.3375, 0.8332], ["Ta", 0.6036, 0.1171, 0.5478], ["Zr", 0.6409, 0.6686, 0.5499], ["Zr", 0.5528, 0.6214, 0.6535], ["Ta", 0.3469, 0.4534, 0.8218], ["O", 0.2913, 0.5453, 0.772], ["O", 0.9407, 0.2333, 0.8586], ["O", 0.6124, 0.2599, 0.7145], ["Zr", 0.9467, 0.5695, 0.5608], ["O", 0.0487, 0.711, 0.9491], ["O", 0.6917, 0.2481, 0.5877], ["O", 0.52, 0.2216, 0.9529], ["O", 0.7588, 0.9586, 0.8331], ["O", 0.2027, 0.8037, 0.7461], ["O", 0.9358, 0.2286, 0.7725], ["Ta", 0.0801, 0.23, 0.552], ["Zr", 0.8989, 0.9264, 0.546], ["O", 0.5339, 0.9375, 0.8425], ["O", 0.0637, 0.4826, 0.895], ["Zr", 0.8102, 0.7716, 0.8319], ["O", 0.1463, 0.8114, 0.6512], ["O", 0.8501, 0.7427, 0.5583], ["Zr", 0.3688, 0.711, 0.7359], ["O", 0.7354, 0.1049, 0.7705], ["O", 0.9078, 0.861, 0.703], ["O", 0.8764, 0.3756, 0.9864], ["O", 0.4551, 0.8254, 0.7716], ["O", 0.368, 0.3794, 0.4693], ["Ta", 0.2883, 0.731, 0.5565], ["O", 0.3127, 0.6429, 0.6116], ["Ta", 0.1906, 0.9832, 0.6278], ["O", 0.3757, 0.3757, 0.9897], ["O", 0.4132, 0.2899, 0.8606], ["O", 0.5231, 0.0319, 0.5929], ["Ta", 0.6206, 0.3802, 0.5582]]}, "structure_after_r2scan": {"lattice_angstrom": [[10.88, 0.0, 0.0], [0.0, 10.88, 0.0], [0.0, 0.0, 30.103]], "sites_fractional": [["Si", 0.9816, 0.9575, 0.4514], ["Si", 0.2568, 0.2838, 0.4532], ["Si", 0.9639, 0.4907, 0.4507], ["Si", 0.2761, 0.7687, 0.4498], ["Si", 0.468, 0.9886, 0.4503], ["Si", 0.7649, 0.2749, 0.4547], ["Si", 0.4851, 0.4695, 0.4565], ["Si", 0.7495, 0.7764, 0.4462], ["Si", 0.1184, 0.3887, 0.4079], ["Si", 0.3603, 0.1327, 0.4087], ["Si", 0.1247, 0.8637, 0.4052], ["Si", 0.3868, 0.6222, 0.4102], ["Si", 0.6221, 0.37, 0.4071], ["Si", 0.8775, 0.123, 0.4133], ["Si", 0.615, 0.8895, 0.404], ["Si", 0.8604, 0.6283, 0.405], ["Si", 0.9999, 0.2494, 0.364], ["Si", 0.2456, 0.0002, 0.3618], ["Si", 0.9962, 0.7441, 0.3604], ["Si", 0.2529, 0.5049, 0.3628], ["Si", 0.4961, 0.2461, 0.362], ["Si", 0.7532, 0.007, 0.3622], ["Si", 0.5011, 0.7491, 0.3614], ["Si", 0.7427, 0.4972, 0.3606], ["Si", 0.125, 0.125, 0.3162], ["Si", 0.375, 0.375, 0.3162], ["Si", 0.125, 0.625, 0.3162], ["Si", 0.375, 0.875, 0.3162], ["Si", 0.625, 0.125, 0.3162], ["Si", 0.875, 0.375, 0.3162], ["Si", 0.625, 0.625, 0.3162], ["Si", 0.875, 0.875, 0.3162], ["Si", 0.0, 0.0, 0.2711], ["Si", 0.25, 0.25, 0.2711], ["Si", 0.0, 0.5, 0.2711], ["Si", 0.25, 0.75, 0.2711], ["Si", 0.5, 0.0, 0.2711], ["Si", 0.75, 0.25, 0.2711], ["Si", 0.5, 0.5, 0.2711], ["Si", 0.75, 0.75, 0.2711], ["Si", 0.125, 0.375, 0.2259], ["Si", 0.375, 0.125, 0.2259], ["Si", 0.125, 0.875, 0.2259], ["Si", 0.375, 0.625, 0.2259], ["Si", 0.625, 0.375, 0.2259], ["Si", 0.875, 0.125, 0.2259], ["Si", 0.625, 0.875, 0.2259], ["Si", 0.875, 0.625, 0.2259], ["Si", 0.0, 0.25, 0.1807], ["Si", 0.25, 0.0, 0.1807], ["Si", 0.0, 0.75, 0.1807], ["Si", 0.25, 0.5, 0.1807], ["Si", 0.5, 0.25, 0.1807], ["Si", 0.75, 0.0, 0.1807], ["Si", 0.5, 0.75, 0.1807], ["Si", 0.75, 0.5, 0.1807], ["Si", 0.125, 0.125, 0.1355], ["Si", 0.375, 0.375, 0.1355], ["Si", 0.125, 0.625, 0.1355], ["Si", 0.375, 0.875, 0.1355], ["Si", 0.625, 0.125, 0.1355], ["Si", 0.875, 0.375, 0.1355], ["Si", 0.625, 0.625, 0.1355], ["Si", 0.875, 0.875, 0.1355], ["Si", 0.0024, 0.0003, 0.0894], ["Si", 0.25, 0.2459, 0.0891], ["Si", 0.0031, 0.5004, 0.0908], ["Si", 0.2501, 0.7468, 0.092], ["Si", 0.5034, 0.9994, 0.0888], ["Si", 0.7537, 0.2469, 0.0876], ["Si", 0.5083, 0.4946, 0.0913], ["Si", 0.7504, 0.7484, 0.0894], ["Si", 0.1259, 0.3767, 0.0446], ["Si", 0.3723, 0.1178, 0.0422], ["Si", 0.1241, 0.8664, 0.0462], ["Si", 0.3847, 0.6258, 0.0504], ["Si", 0.6308, 0.3765, 0.0418], ["Si", 0.8867, 0.1267, 0.0404], ["Si", 0.6298, 0.8744, 0.0425], ["Si", 0.8818, 0.625, 0.0451], ["Si", 0.987, 0.2825, 0.9949], ["Si", 0.2647, 0.9632, 0.0007], ["Si", 0.9876, 0.7628, 0.9974], ["Si", 0.2821, 0.4834, 0.0078], ["Si", 0.4758, 0.2713, 0.0021], ["Si", 0.7848, 0.9733, 0.9994], ["Si", 0.4806, 0.762, 0.0016], ["Si", 0.7798, 0.4885, 0.9989], ["Ta", 0.4633, 0.1851, 0.7276], ["Zr", 0.2953, 0.1626, 0.8207], ["O", 0.1097, 0.3299, 0.7129], ["O", 0.5225, 0.0496, 0.4955], ["O", 0.5567, 0.497, 0.5041], ["O", 0.5019, 0.5022, 0.8148], ["O", 0.2432, 0.5541, 0.9605], ["O", 0.2475, 0.8913, 0.5744], ["O", 0.9713, 0.7514, 0.799], ["O", 0.0261, 0.3872, 0.5653], ["O", 0.2003, 0.1289, 0.7679], ["Zr", 0.1424, 0.9694, 0.8922], ["O", 0.9812, 0.9749, 0.863], ["Zr", 0.5901, 0.9533, 0.7795], ["O", 0.5199, 0.5892, 0.7229], ["O", 0.7493, 0.5665, 0.9545], ["Zr", 0.6368, 0.6297, 0.9077], ["O", 0.0373, 0.9582, 0.5016], ["O", 0.6742, 0.7268, 0.4889], ["O", 0.9895, 0.9903, 0.7672], ["O", 0.7253, 0.6103, 0.8408], ["O", 0.4396, 0.7762, 0.6767], ["Ta", 0.1413, 0.6488, 0.641], ["O", 0.6072, 0.4393, 0.899], ["O", 0.3361, 0.0019, 0.6507], ["Zr", 0.8915, 0.0829, 0.8148], ["O", 0.3578, 0.2652, 0.6877], ["Ta", 0.1639, 0.6178, 0.9128], ["O", 0.5948, 0.7675, 0.6128], ["O", 0.6592, 0.1634, 0.8742], ["O", 0.0806, 0.0376, 0.6762], ["O", 0.8575, 0.8708, 0.4663], ["Zr", 0.0579, 0.1563, 0.7275], ["O", 0.1081, 0.6662, 0.5759], ["O", 0.5218, 0.0241, 0.7104], ["Zr", 0.5244, 0.9321, 0.6455], ["O", 0.4845, 0.7058, 0.8699], ["O", 0.9952, 0.5618, 0.4968], ["Ta", 0.0721, 0.3024, 0.8832], ["O", 0.2804, 0.5569, 0.8675], ["O", 0.7306, 0.7983, 0.8944], ["O", 0.5287, 0.6918, 0.9577], ["O", 0.683, 0.7822, 0.7805], ["O", 0.4595, 0.1093, 0.7867], ["O", 0.3646, 0.318, 0.7707], ["O", 0.1596, 0.1384, 0.5944], ["Ta", 0.7738, 0.2677, 0.74], ["O", 0.9587, 0.9591, 0.6071], ["O", 0.4913, 0.9322, 0.922], ["O", 0.2517, 0.5677, 0.6846], ["O", 0.0495, 0.2616, 0.9453], ["O", 0.811, 0.5989, 0.7459], ["O", 0.9806, 0.5615, 0.634], ["Ta", 0.0256, 0.8102, 0.7448], ["O", 0.7158, 0.3902, 0.7768], ["O", 0.7325, 0.0271, 0.9528], ["O", 0.5535, 0.5095, 0.598], ["O", 0.7333, 0.005, 0.5429], ["O", 0.7599, 0.5151, 0.5537], ["O", 0.364, 0.8535, 0.9895], ["Zr", 0.6615, 0.9771, 0.8956], ["O", 0.2272, 0.7077, 0.4964], ["O", 0.7267, 0.6043, 0.6609], ["O", 0.7106, 0.971, 0.652], ["Zr", 0.6477, 0.569, 0.7782], ["O", 0.1729, 0.1542, 0.878], ["O", 0.4874, 0.2736, 0.5453], ["O", 0.8875, 0.8694, 0.984], ["O", 0.8734, 0.3762, 0.4651], ["O", 0.2322, 0.7877, 0.8936], ["O", 0.8475, 0.3886, 0.6985], ["O", 0.8725, 0.1452, 0.6931], ["O", 0.1806, 0.2374, 0.4976], ["O", 0.1932, 0.9987, 0.9546], ["O", 0.021, 0.6591, 0.7071], ["O", 0.9414, 0.1431, 0.541], ["Ta", 0.869, 0.5569, 0.6899], ["O", 0.4549, 0.7237, 0.5435], ["Ta", 0.8752, 0.9932, 0.662], ["O", 0.6927, 0.2515, 0.5014], ["O", 0.292, 0.9794, 0.8491], ["Ta", 0.5534, 0.2833, 0.8947], ["Ta", 0.4082, 0.853, 0.8769], ["O", 0.3686, 0.8816, 0.4646], ["Zr", 0.2655, 0.4056, 0.7181], ["O", 0.1909, 0.3414, 0.8333], ["Ta", 0.6018, 0.1217, 0.5461], ["Zr", 0.649, 0.6748, 0.55], ["Zr", 0.5428, 0.6262, 0.6518], ["Ta", 0.3402, 0.4567, 0.8211], ["O", 0.2852, 0.5469, 0.7706], ["O", 0.9372, 0.2378, 0.8576], ["O", 0.6065, 0.2635, 0.713], ["Zr", 0.9457, 0.5656, 0.5595], ["O", 0.0463, 0.7109, 0.9495], ["O", 0.6897, 0.2525, 0.5845], ["O", 0.5173, 0.2245, 0.9516], ["O", 0.755, 0.9594, 0.8313], ["O", 0.1941, 0.807, 0.745], ["O", 0.9298, 0.2315, 0.7712], ["Ta", 0.0768, 0.2307, 0.5491], ["Zr", 0.8943, 0.9275, 0.5441], ["O", 0.5303, 0.9391, 0.842], ["O", 0.0625, 0.4843, 0.8952], ["Zr", 0.8044, 0.773, 0.8302], ["O", 0.1435, 0.8147, 0.6503], ["O", 0.8394, 0.7447, 0.5581], ["Zr", 0.3607, 0.7151, 0.7343], ["O", 0.7279, 0.11, 0.7702], ["O", 0.8998, 0.8638, 0.7007], ["O", 0.8744, 0.3777, 0.9843], ["O", 0.4477, 0.8283, 0.7701], ["O", 0.3667, 0.3795, 0.4677], ["Ta", 0.2897, 0.7326, 0.5553], ["O", 0.3063, 0.6387, 0.6097], ["Ta", 0.187, 0.986, 0.6259], ["O", 0.3747, 0.3776, 0.9886], ["O", 0.4121, 0.2929, 0.8587], ["O", 0.5211, 0.0376, 0.592], ["Ta", 0.6131, 0.3855, 0.5561]]}, "definitions": "The barrier for holes is the channel's valence edge less the insulator's, and that for electrons is the insulator's conduction edge less the channel's. By our own rule, the glass's valence edge passes over one filled level for every 20 anions, which in oxides usually puts it 0.2 to 0.7 eV under the highest, and with nitrogen can put it further. Its conduction edge passes over up to as many empty levels that are spread over fewer than ten atoms.", "run_times": ["r²SCAN and HSE06 on the channel's crystal in our DFT code (8 atoms): 26 s on 16 vCPUs (Intel Xeon).", "melt, quench and vibrations of the glass with PET-MAD, 6 runs (104 atoms): 978 to 2,252 s each on 4 vCPUs (AMD EPYC, Intel Xeon).", "r²SCAN relaxation of the glass in our DFT code, 6 runs (104 atoms): 138 to 628 s each on 16 vCPUs (AMD EPYC, Intel Xeon).", "levels of the glass in our DFT code, once with HSE06 and twice with dielectric-dependent PBE0, 6 runs (104 atoms): 210 to 450 s each on 16 vCPUs (AMD EPYC).", "melt and quench of the insulator on the channel with PET-MAD, 10 runs (208 atoms): 458 to 1,160 s each on 16 vCPUs (AMD EPYC, Intel Xeon).", "r²SCAN relaxation of the stack in our DFT code, 10 runs (208 atoms): 94 to 381 s each on 16 vCPUs (AMD EPYC, Intel Xeon)."]}